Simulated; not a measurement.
{"formula": "TlCuThSe3", "space_group": "Cmcm", "property": "point defect", "of": {"defect": "Tl vacancy"}, "method": {"name": "DD-RSH-CAM supercell at one k-point, with the atoms held where r²SCAN+rVV10 left them after a search in PBEsol, and corrected for its size", "program": "VASP 6.6.1, with our DFT code for the band gap and the permittivities, and pydefect 0.10.1 for the correction"}, "notes": ["Charges from +1 to −1 were calculated, in a supercell of 48 atoms whose images lie 9.5 Å apart. There, at one mean-value k-point, away from Γ, VASP relaxed five defect structures with PBEsol, and then, with r²SCAN+rVV10, the best at each charge that the defect held. A relaxation stops, often at its first step in the second functional, once it is predicted to gain under 4 meV more in the first or 8 meV in the second, and that gain is counted. One that runs out of steps may have up to 50 meV left. The size correction (after Kumagai and Oba) uses a static permittivity of 15 to 21 by axis.", "A shallow level's depth isn't the hybrid's own, since the model takes its mass and permittivity from the study in r²SCAN.", "The remaining notes are on the crystal's structure and ground state.", "r²SCAN+rVV10 puts Cu's and Ag's filled d levels too high, so such a compound's gap is typically 0.6 to 1.1 eV too narrow, and can close."], "caution": "Some of these results are doubtful; see the notes after them.", "structure": {"cell": {"a": 4.173, "b": 14.232, "c": 10.887}, "sites": [["Tl", "4c", 0, 0.2518, 0.25], ["Cu", "4c", 0, 0.5343, 0.25], ["Th", "4a", 0, 0, 0], ["Se", "4c", 0, 0.9328, 0.25], ["Se", "8f", 0, 0.367, 0.5664]], "relaxed_in": "r²SCAN+rVV10", "starting_structure": "a measured one from the Crystallography Open Database"}, "values": {"host_band_gap_eV": 2.34, "stable_charges": [0, -1], "transition_levels": [{"charges": "0/-1", "above_valence_band_eV": 0.03, "below_conduction_band_eV": 2.31, "kind": "shallow acceptor"}]}, "ground_state": {"method": "r²SCAN+rVV10", "program": "our DFT code", "energy_above_hull_meV_per_atom": 0, "magnetic_order": "none"}, "notes_on_the_results": {"notes": ["VASP then ran DD-RSH-CAM on two of the defect's structures and on the perfect cell, with the atoms held. Those are the states that were stable in r²SCAN or might become so, and the hybrid hasn't tested any other charge. The valence-band top is the perfect cell's highest level, moved by r²SCAN's step from its k-point to the true top, and the gap of 2.3 eV is DD-RSH-CAM's by our DFT code. These values leave out spin–orbit coupling, which narrows the ground state's gap by 0.02 eV. DD-RSH-CAM's share of exact exchange falls from 100% at short range to 13% at long range, which is the inverse of the crystal's electronic permittivity, and is half way between at 0.4 Å. Where a band edge is made of f levels, DD-RSH-CAM's gap can be far too wide. In our tests of CeO₂ and ThO₂, whose f shells are empty, it is 5.0 and 7.3 eV, where HSE06 gives 3.6 and 6.1. In our tests DD-RSH-CAM gives Cu₂O its measured gap, but makes those of CuCl, CuBr and CuI 0.5 to 0.8 eV too wide.", "As the Fermi level rises through the gap, the defect's charge goes from 0 to −1. (0/−1) is shallow: no deeper state of its hole was found, and a hydrogen-like model with a calculated band mass of 0.71 free-electron masses binds it by roughly 0.028 eV. No positive state was found to be stable in the gap.", "Counting from the valence-band top, the study from r²SCAN+rVV10's energies, in HSE06's gap of 2.3 eV, has (0/−1) shallow, about 0.028 eV from the valence-band top by a hydrogen-like model.", "At a charge of −1, its 8 nearest Se (at first 3.32 to 3.82 Å away) move by under 0.05 Å on average, and its 3 nearest Cu (at first 3.73 to 4.02 Å away) move by under 0.05 Å on average.", "In DD-RSH-CAM some of the charge is in a band at a charge of 0, so that state is left out.", "Much of the conduction-band bottom lies on Th, whose 5f levels r²SCAN+rVV10 misplaces, so the defect's levels are less sure than usual.", "These further numbers aren't settled. A state at a charge of 0 isn't counted, since some of the charge is in a band. If it is counted, then by DD-RSH-CAM's own states, at 0 and −1, (0/−1) lies 0.28 eV above the valence-band top. The energy of so spread a hole depends on the cell. At its one k-point, the perfect crystal's highest filled level lies 0.03 eV below the valence-band top, and the hole gains up to 0.22 eV by exchange with itself."], "on_the_method": {"known_error": "This sort of defect wasn't checked systematically, but donors' levels deeper than 0.1 eV were 0.4 eV from measured ones on average, and anion vacancies' 0.2 eV."}}, "run_times": {"this_property": ["Our DFT code, r²SCAN DFPT permittivity and Born charges with their ground state (12 atoms, 81 k-points, further k-points of its own for the field's response): 39 s on 16 vCPUs (AMD EPYC).", "Our DFT code, RPA@r²SCAN dielectric matrix at one q-point with its ground state (12 atoms, 3 k-points, 1,349 empty bands, 150 eV screening cutoff): 39 s on 16 vCPUs (Intel Xeon).", "Our DFT code, DD-RSH-CAM single point (12 atoms, 48 k-points): 2.1 min on 16 vCPUs (AMD EPYC).", "Our DFT code, DD-RSH-CAM's screened stand-in single point with band energies (12 atoms, 48 k-points, bands at 2 k-points): 4.9 min on 16 vCPUs (Intel Xeon).", "Our DFT code, r²SCAN single point, 2 runs (12 atoms): 15 s (48 k-points) and 26 s (144 k-points) on 4 vCPUs (AMD EPYC).", "Our DFT code, r²SCAN single point with band energies (12 atoms, 48 k-points, bands at 52 k-points): 11 s on 16 vCPUs (AMD EPYC).", "Our DFT code, r²SCAN single point with band energies (12 atoms, 48 k-points, bands at 16 k-points): 23 s on 4 vCPUs (AMD EPYC).", "Our DFT code, HSE06 single point with band energies (12 atoms, 48 k-points, bands at 2 k-points): 3.6 min on 16 vCPUs (Intel Xeon).", "Our DFT code, r²SCAN single point with band energies (12 atoms, 81 k-points, bands at 4 k-points): 17 s on 4 vCPUs (Intel Xeon).", "Our DFT code, r²SCAN DFPT Γ-point phonons, permittivity and Born charges with their ground state (12 atoms, 81 k-points, further k-points of its own for the field's response): 50 s on 16 vCPUs (AMD EPYC).", "pydefect, finite-size charge corrections, 7 runs: 1 to 3 s each on 4 vCPUs, summing to 12 s.", "Its runs, timed or not, include those on the perfect crystal, and the semilocal search for the defect's structures."]}}